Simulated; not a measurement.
{"formula": "La3RhSn3Ge2", "space_group": "P-62m", "property": "electric field gradients and quadrupole couplings", "method": {"name": "r²SCAN", "program": "dft", "known_error": "In our tests on 74 crystals, 83 quadrupole couplings of various elements lay typically 10% from the measured ones, and within 25% four times in five, though small ones can be far off."}, "notes": ["The gradients are for atoms at rest. Vzz is the tensor's principal value of largest size. A coupling is the size of eQVzz/h, for the isotope's tabulated quadrupole moment Q (Stone, IAEA, INDC(NDS)-0833, 2021).", "Spin–orbit coupling is left out, which can move the gradients at and beside Sn. In our tests it moved some heavy elements' by next to nothing, and Bi's in Bi₂Se₃ by over half."], "caution": "Some of these results are doubtful; see the notes after them.", "values": {"sites": {"La": {"Vzz_1e21_V_per_m2": 3.38, "asymmetry": 0.05, "Vzz_axis": "at right angles to c (towards a neighbouring Rh)", "isotope": "139La", "quadrupole_coupling_size_MHz": 16.8, "highest_NQR_line_MHz": 3.61}, "Rh": {"Vzz_1e21_V_per_m2": 3.01, "asymmetry": 0.0}, "Sn": {"Vzz_1e21_V_per_m2": -14.7, "asymmetry": 0.37}, "Ge": {"Vzz_1e21_V_per_m2": -17.0, "asymmetry": 0.0, "isotope": "73Ge", "quadrupole_coupling_size_MHz": 80.6, "highest_NQR_line_MHz": 13.4}}}, "structure": {"cell": {"a": 7.695, "c": 4.416}, "sites": [["La", "3f", 0.4037, 0, 0], ["Rh", "1a", 0, 0, 0], ["Sn", "3g", 0.7656, 0, 0.5], ["Ge", "2d", "1/3", "2/3", 0.5]], "relaxed_in": "r²SCAN", "starting_structure": "a calculated one from the Alexandria database"}, "ground_state": {"method": "r²SCAN", "program": "dft", "energy_above_hull_meV_per_atom": 77, "magnetic_order": "none"}, "notes_on_the_results": {"notes": ["Among the atoms of La, Vzz lies along 3 different directions.", "At Rh, Sn and Ge, a coarser mesh of k-points may change the gradient by up to a quarter, or by 0.04 × 10²¹ V/m² where it is small."]}, "run_times": {"this_property": ["r²SCAN single point with electric field gradients (9 atoms, 2,299 k-points): 29 s on 16 vCPUs (AMD EPYC).", "r²SCAN single point with electric field gradients (9 atoms, 1,215 k-points): 58 s on 4 vCPUs (AMD EPYC).", "Together these used 12 vCPU-minutes."]}}